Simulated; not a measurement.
{"material": "amorphous La₆₁Hf₃₄Ta₅ oxide", "nominal_atomic_percent": {"Hf": 12.5, "La": 22.43, "O": 63.24, "Ta": 1.84}, "how_its_cells_were_made": "The learned potential PET-MAD-S 1.6 cooled 6 melts of about 99 atoms (starting temperature 4200 to 4500 K) at 93 to 99 K/ps, with its pressure corrected to DFT's, to 45% of their starting temperature, and then to 300 K in a few ps. VASP, in r²SCAN+rVV10 without spin, then relaxed each glass's atoms and volume at 0 K. Springs kept the hot anions from pairing. So fast a quench leaves more disorder than a real glass has, and the composition may really crystallise or unmix.", "cell": "Number 1 of 6. One cell's values scatter about the glass's.", "atoms_in_the_cell": {"Hf": 12, "La": 22, "O": 62, "Ta": 2}, "structure": {"method": "A learned potential's quench, last relaxed in r²SCAN+rVV10 by our DFT code.", "cubic_cell_side_angstrom": 11.353, "positions_angstrom": {"Hf": [[2.37, 9.92, 10.94], [8.41, 9.17, 6.39], [8.35, 6.85, 3.44], [10.28, 3.56, 10.21], [6.28, 6.19, 6.99], [3.01, 10.21, 2.83], [4.88, 7.73, 9.46], [2.39, 6.45, 2.57], [0.61, 4.95, 5.3], [10.36, 8.19, 0.77], [8.01, 0.77, 6.47], [2.24, 11.28, 5.8]], "La": [[5.11, 10.97, 8.06], [7.96, 10.46, 10.34], [5.75, 4.71, 3.61], [5.57, 0.97, 4.25], [4.28, 4.61, 11.08], [10.68, 4.95, 2.3], [5.03, 0.87, 0.47], [0.1, 9.94, 8.07], [11.3, 8.44, 4.4], [2.65, 7.1, 6.95], [7.58, 6.27, 10.99], [8.01, 2.58, 1.5], [11.13, 0.75, 0.49], [4.16, 3.47, 6.81], [2.87, 2.79, 2.79], [9.96, 6.6, 8.29], [7.04, 2.95, 9.05], [8.33, 10.45, 2.75], [10.84, 1.18, 4.57], [2.43, 1.79, 9.38], [5.39, 8.56, 4.88], [8.69, 4.04, 5.57]], "O": [[4.47, 3.13, 9.16], [3.59, 8.12, 2.97], [5.21, 7.11, 0.11], [5.98, 6.06, 9.07], [1.0, 11.03, 9.99], [4.08, 9.66, 0.9], [7.21, 8.84, 0.84], [5.82, 9.86, 2.93], [6.15, 1.42, 6.9], [2.38, 6.2, 0.53], [0.41, 0.26, 6.59], [10.08, 6.26, 4.27], [1.81, 1.48, 4.47], [8.91, 2.09, 10.52], [3.16, 2.56, 0.35], [3.09, 5.95, 9.25], [8.86, 2.31, 7.26], [8.82, 4.8, 9.46], [10.3, 8.45, 6.59], [6.6, 10.28, 6.13], [0.82, 8.35, 11.06], [9.36, 7.86, 10.36], [8.72, 10.59, 7.9], [0.53, 7.23, 2.16], [9.87, 10.14, 0.53], [9.15, 6.53, 1.38], [6.59, 4.24, 7.03], [7.27, 0.37, 1.05], [9.23, 10.77, 5.19], [10.54, 5.07, 6.69], [2.04, 9.45, 6.78], [6.24, 7.08, 2.76], [4.89, 7.97, 7.4], [0.29, 2.32, 9.7], [6.05, 9.25, 9.62], [10.75, 3.51, 4.43], [3.27, 1.02, 7.18], [7.88, 1.71, 4.65], [3.93, 10.48, 4.8], [1.37, 10.23, 4.03], [5.84, 2.54, 2.35], [3.88, 0.61, 2.55], [8.15, 4.65, 3.0], [9.62, 8.57, 2.72], [4.65, 5.9, 5.79], [7.81, 8.5, 4.55], [0.82, 7.41, 8.47], [10.54, 3.28, 0.8], [6.62, 4.07, 11.31], [7.29, 6.02, 5.12], [3.9, 5.05, 2.31], [3.63, 11.27, 10.08], [3.0, 8.41, 9.73], [0.15, 5.45, 10.25], [1.45, 4.74, 3.27], [1.65, 10.71, 1.33], [9.89, 0.93, 2.45], [2.06, 4.54, 6.53], [4.45, 2.95, 4.61], [7.83, 7.5, 7.38], [6.37, 0.71, 9.68], [1.56, 6.78, 4.84]], "Ta": [[1.57, 6.72, 10.18], [5.56, 8.46, 1.55]]}}, "density": {"method": "The volume that VASP's r²SCAN+rVV10 gave after the learned potential's quench.", "known_error": "It was 4% from the measured density (root mean square) in 45 oxide glasses and dense films.", "g_per_cm3": 7.44}, "thermal_conductivity": {"method": "Calculated by the harmonic theory of Allen and Feldman, in r²SCAN+rVV10 without spin, by our plane-wave PAW DFT code. That relaxed the cell's atoms again at its volume, to 0.003 eV/Å, and found its force constants by perturbation theory, at 500 eV and Γ. They were interpolated to 4×4×4 wavevectors, with the long-ranged forces of the Born charges. A mode's diffusivity sums its couplings to the others by the heat flux, and we gave that sum's delta function a Gaussian's standard deviation of 0.93 meV, which is four spacings of the lower half of the modes. The modes have Bose–Einstein statistics, and the structure is frozen at every temperature. Anharmonicity, the long free paths of sound waves, any electrons' heat and a film's interfaces are left out.", "known_error": "It usually reads low, and it failed its check on films. For about 55 bulk oxide glasses at room temperature, it gave a median 0.8 of the measured value, and 0.65 to 1.1 for eight in ten. About a quarter of those were measured as diffusivities, which we multiplied by our own heat capacities. For 19 oxide and nitride films the median was 0.8 too, but that range was 0.5 to 1.6, and it predicted the changes between one laboratory's films no better than assuming none. In–Zn and In–Ga–Zn oxides read 0.45 to 0.75, and no oxide of Hf or Zr could be checked. Other temperatures are nearly unchecked, and the cold values can be much lower still, as Si₃N₄'s was at 100 K.", "at_300_k_w_per_m_k": 0.735, "along_x_y_and_z_at_300_k_w_per_m_k": [0.778, 0.714, 0.713], "by_temperature_w_per_m_k": {"100 K": 0.408, "150 K": 0.541, "200 K": 0.632, "250 K": 0.694, "300 K": 0.735, "400 K": 0.784, "500 K": 0.81, "600 K": 0.826}}, "dielectric_response": {"method": "Perturbation theory in r²SCAN+rVV10 by our DFT code, on a shifted 2×2×2 mesh, with the ions' part from the harmonic modes at Γ. One soft mode can dominate that part in a cell.", "known_error": "These weren't themselves checked against measurements. In 356 oxide cells both constants were a median 2% above those of a method in VASP, whose static constant erred by about 25% against measured oxides. That one was 1.6 to 1.8 times too high for five of nine films with much La or Zr, and only 0.4 to 0.6 of the four highest measured constants, those of Nb₂O₅, SrTa₂O₆, LaLuO₃ and a bismuth borate.", "electronic_dielectric_constant": 4.33, "static_dielectric_constant": 22.5, "mean_born_charges_e": {"Hf": 4.77, "La": 4.17, "O": -2.59, "Ta": 5.76}}, "run_times": ["r²SCAN+rVV10 relaxation, perturbation theory with a field and Allen–Feldman sums in our DFT code (98 atoms): 748 s on 16 vCPUs (AMD EPYC)."]}